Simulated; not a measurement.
{"subject": "a clean grain boundary", "material": "Ru (hcp)", "boundary": "(40-45)[1-210] symmetric tilt boundary", "method": "Plane-wave PAW DFT in our DFT code, at 0 K, without vibrations or spin–orbit coupling. The cell is a periodic bicrystal of 144 atoms, with two equivalent boundaries about 18 Å apart. r²SCAN relaxed its atoms (to 0.01 eV/Å, from a shaken start in place of the program's test for saddles) and its third vector, with the other two held at r²SCAN's bulk lattice. The boundary's energy is the bicrystal's excess over the perfect crystal, on the same k-points in the plane. The work of separation is the energy to part one boundary into two faces in the same repeat, so it has no plastic work and no larger reconstruction. The faces are as the cut leaves them, and may keep part of the boundary. r²SCAN relaxed the faces on a coarser mesh, and their energy is on the bicrystal's. The values in PBEsol and RPBE are single points on r²SCAN's structures, scaled evenly to each method's own bulk volume. The bicrystal's mesh has 64 k-points, a Gaussian smearing of 0.15 eV is extrapolated to none, and the smooth cutoff's middle is 450 eV in r²SCAN, 450 eV in PBEsol and 450 eV in RPBE. The search for lower electronic states was on for these energies.", "search": "Potentials only proposed the structures. 4,255 trials, many with annealing, varied the grains' slide and the boundary's number of atoms, in one coincidence cell alone. Most ran on the learned potential NEP89, and the learned potential PET-MAD ranked the best. The first two searches, which were independent, ended on the same energy. r²SCAN relaxed 3 candidates, and this is the lowest that ended soundly, or the simplest within 0.003 J/m² plus 0.7% of it. The cut is the weakest that the potential found among 91 flat and wavy ones, with the two weakest compared in r²SCAN.", "lab_check": "This sort missed its lab check, of clean boundaries in metals. The median of three of our higher-energy boundaries stood for a polycrystal. The energies were measured hot, and ours are at 0 K. Works of separation are unchecked.", "our_tests": "These are of samples from all our crystals. Of 62 boundaries searched again, about three times as long and from other seeds, 4 fell by 3 to 5% in energy and no other by over 1%. In 30, grains 1.7 times as thick changed the energy by 1.3% on average (at most 6.5%), and the excess volume by 0.03 Å (10% of its mean). Relaxing 13 again, with no symmetry and the program's own tolerances and test for saddles, left 12 within 0.5%, while one grain of the other transformed. On six, VASP's r²SCAN was within 3% of our DFT code's in the work of separation, and in the energy within 4%, or 0.003 J/m² for a twin of 0.02.", "geometry": {"relation": "The upper grain is the lower one turned by 180° about the boundary's normal.", "disorientation_deg": 69, "lower_grain's_directions": {"x": "[1-210]", "y": "[50-5-8]"}, "r²SCAN_lattice_constants_A": [2.704, 2.704, 4.262], "in_series": ["symmetric tilt about [1-210], at 111° (the tilt angle, which is 0° on (0001))"]}, "boundary_energy_J_m2": {"r²SCAN": 1.774, "PBEsol": 1.884, "RPBE": 1.616}, "work_of_separation_J_m2": {"r²SCAN": 4.88, "PBEsol": 5.21, "RPBE": 4.07}, "agreement": "The methods agree on the sign of the boundary's energy, and span 15% of r²SCAN's value. The methods agree on the sign of the work of separation, and span 23% of r²SCAN's value.", "r²SCAN_plain_faces": {"about": "r²SCAN relaxed the perfect crystal's slab, 14 Å thick or more and in its smallest repeat, at the flat cut on this plane that the potential found weakest. Where the grains' planes differ, it's the mean of their two slabs. The work to those faces is the work of that cleaving less the boundary's energy.", "work_of_cleaving_the_perfect_crystal_J_m2": 6.55, "work_of_separation_to_those_faces_J_m2": 4.78}, "r²SCAN_form": {"about": "A bond joins atoms within 3.24 Å. An atom is disturbed if its nearest shells, of twelve or more atoms, lie, as a root mean square, over a tenth of the shortest bond from their places in either grain. A hole's radius is the distance from its middle to the nearest nucleus. Counts are for one boundary.", "excess_volume_A3_per_A2": 0.24, "repeat_in_coincidence_cells": 1, "repeat's_area_A2": 55.9, "the_boundary's_plane_is": "no mirror or glide plane", "disturbed_atoms_per_nm2": 28.6, "net_bonds_missing_per_nm2": 14.3, "bonds_cut_in_separation_per_nm2": 46.5, "shortest_distances_A": {"bicrystal": {"Ru–Ru": 2.33}, "bulk": {"Ru–Ru": 2.64}}, "roomiest_hole's_radius_A": {"bicrystal": 2.09, "bulk": 1.89}}, "r²SCAN_sites": {"about": "The 12 most disturbed of the boundary's unlike sites, and then the bulk's.", "columns": ["element", "height_over_the_boundary_A", "in_each_repeat", "bonds", "shortest_bond_A", "mean_bond_A", "voronoi_volume_A3", "bader_charge_e"], "rows": [["Ru", 0.32, 1, 10, 2.58, 2.63, 14.4, 0.0], ["Ru", 0.69, 1, 10, 2.58, 2.63, 14.7, -0.01], ["Ru", 0.38, 1, 10, 2.33, 2.68, 14.7, 0.04], ["Ru", -1.92, 1, 10, 2.33, 2.59, 13.2, -0.02], ["Ru", -0.15, 1, 11, 2.58, 2.65, 13.9, 0.01], ["Ru", 2.59, 1, 11, 2.63, 2.67, 14.1, -0.02], ["Ru", -0.65, 1, 11, 2.61, 2.66, 14.2, -0.02], ["Ru", -0.71, 1, 11, 2.5, 2.61, 13.0, 0.0], ["Ru", -1.57, 1, 11, 2.56, 2.68, 14.4, 0.0], ["Ru", 2.46, 1, 11, 2.58, 2.68, 14.4, 0.03], ["Ru", -1.95, 1, 11, 2.66, 2.69, 14.6, -0.02], ["Ru", 2.04, 1, 11, 2.53, 2.64, 13.6, -0.01], ["Ru", "bulk", null, 12, 2.64, 2.67, 13.5, 0.0]]}, "r²SCAN_other_forms": [{"repeat_in_coincidence_cells": 1, "boundary_energy_J_m2": 1.803, "excess_volume_A3_per_A2": 0.22}, {"repeat_in_coincidence_cells": 1, "boundary_energy_J_m2": 1.83, "excess_volume_A3_per_A2": 0.19}], "r²SCAN_structure": {"about": "The relaxed bicrystal, in Cartesian Å. One boundary lies at z = 17.62, and the other at about 0.", "cell": [[2.704, 0.0, 0.0], [-1.352, 20.683, 0.0], [0.0, 0.0, 35.232]], "atoms": ["Ru -0.68 15.59 0.32", "Ru 0.68 18.93 0.38", "Ru -0.68 11.40 0.69", "Ru 0.68 6.70 1.17", "Ru 2.03 1.87 1.24", "Ru 0.68 9.27 1.29", "Ru 2.03 4.46 1.60", "Ru -0.68 20.37 1.95", "Ru -0.68 17.57 2.04", "Ru 0.68 12.71 2.46", "Ru 0.68 15.36 2.59", "Ru 2.03 7.99 3.10", "Ru -0.68 10.61 3.20", "Ru 0.68 3.10 3.38", "Ru 0.68 5.75 3.56", "Ru 0.68 18.93 3.87", "Ru 2.03 0.92 3.94", "Ru -0.68 14.09 4.45", "Ru -0.68 16.73 4.49", "Ru 0.68 9.28 5.01", "Ru 0.68 11.92 5.08", "Ru 2.03 4.41 5.37", "Ru 2.03 7.07 5.53", "Ru -0.68 20.28 5.80", "Ru 0.68 2.21 5.89", "Ru 0.68 15.42 6.37", "Ru 0.68 18.08 6.39", "Ru -0.68 10.61 6.92", "Ru -0.68 13.25 6.98", "Ru 0.68 5.74 7.33", "Ru 0.68 8.40 7.47", "Ru 2.03 0.90 7.74", "Ru 2.03 3.54 7.84", "Ru -0.68 16.76 8.28", "Ru -0.68 19.39 8.32", "Ru 0.68 11.94 8.84", "Ru 0.68 14.58 8.91", "Ru 2.03 7.08 9.28", "Ru 2.03 9.73 9.40", "Ru 0.68 2.21 9.67", "Ru 0.68 4.88 9.79", "Ru 0.68 18.09 10.19", "Ru 2.03 0.02 10.25", "Ru -0.68 13.26 10.76", "Ru -0.68 15.92 10.82", "Ru 0.68 8.41 11.24", "Ru 0.68 11.05 11.34", "Ru 2.03 3.54 11.58", "Ru 2.03 6.19 11.74", "Ru -0.68 19.40 12.13", "Ru 0.68 1.35 12.15", "Ru 0.68 14.61 12.67", "Ru 0.68 17.27 12.74", "Ru 2.03 9.73 13.18", "Ru -0.68 12.36 13.27", "Ru 0.68 4.87 13.54", "Ru 0.68 7.53 13.74", "Ru 2.03 2.69 14.00", "Ru 0.68 20.67 14.05", "Ru -0.68 15.99 14.55", "Ru -0.68 18.57 14.90", "Ru 0.68 13.78 15.09", "Ru 0.68 11.06 15.16", "Ru 2.03 6.09 15.51", "Ru 2.03 8.76 15.67", "Ru 0.68 1.37 15.70", "Ru 0.68 3.91 16.05", "Ru 0.68 20.01 16.83", "Ru -0.68 15.13 16.90", "Ru 0.68 17.38 16.93", "Ru -0.68 12.51 16.96", "Ru 0.68 7.24 17.47", "Ru 2.03 5.09 17.93", "Ru 0.68 1.76 18.00", "Ru 2.03 9.28 18.30", "Ru 0.68 13.99 18.78", "Ru -0.68 18.81 18.85", "Ru 0.68 11.42 18.91", "Ru -0.68 16.22 19.21", "Ru 2.03 0.31 19.57", "Ru 2.03 3.11 19.65", "Ru 0.68 7.98 20.07", "Ru 0.68 5.32 20.20", "Ru -0.68 12.69 20.71", "Ru 2.03 10.07 20.81", "Ru 0.68 17.58 21.00", "Ru 0.68 14.93 21.18", "Ru 0.68 1.75 21.49", "Ru -0.68 19.77 21.56", "Ru 2.03 6.60 22.07", "Ru 2.03 3.95 22.10", "Ru 0.68 11.40 22.63", "Ru 0.68 8.76 22.69", "Ru -0.68 16.27 22.98", "Ru -0.68 13.61 23.15", "Ru 2.03 0.41 23.41", "Ru 0.68 18.47 23.51", "Ru 0.68 5.27 23.99", "Ru 0.68 2.61 24.01", "Ru 2.03 10.07 24.54", "Ru 2.03 7.43 24.60", "Ru 0.68 14.94 24.94", "Ru 0.68 12.28 25.08", "Ru -0.68 19.78 25.36", "Ru -0.68 17.14 25.46", "Ru 2.03 3.92 25.90", "Ru 2.03 1.29 25.93", "Ru 0.68 8.75 26.45", "Ru 0.68 6.11 26.52", "Ru -0.68 13.60 26.89", "Ru -0.68 10.95 27.02", "Ru 0.68 18.47 27.29", "Ru 0.68 15.81 27.40", "Ru 0.68 2.59 27.81", "Ru -0.68 20.66 27.87", "Ru 2.03 7.42 28.38", "Ru 2.03 4.76 28.43", "Ru 0.68 12.28 28.86", "Ru 0.68 9.63 28.95", "Ru -0.68 17.14 29.20", "Ru -0.68 14.49 29.35", "Ru 2.03 1.28 29.74", "Ru 0.68 19.34 29.77", "Ru 0.68 6.08 30.29", "Ru 0.68 3.41 30.36", "Ru -0.68 10.95 30.80", "Ru 2.03 8.32 30.89", "Ru 0.68 15.81 31.16", "Ru 0.68 13.15 31.36", "Ru -0.68 17.99 31.62", "Ru 0.68 0.01 31.67", "Ru 2.03 4.69 32.17", "Ru 2.03 2.11 32.52", "Ru 0.68 6.91 32.71", "Ru 0.68 9.62 32.78", "Ru -0.68 14.59 33.12", "Ru -0.68 11.92 33.29", "Ru 0.68 19.31 33.32", "Ru 0.68 16.77 33.67", "Ru 0.68 0.67 34.44", "Ru 2.03 5.56 34.52", "Ru 0.68 3.31 34.54", "Ru 2.03 8.18 34.58", "Ru 0.68 13.44 35.08"]}, "notes_on_the_results": {"doubts": ["In r²SCAN the cleaved cell is spin-polarised."]}, "run_times": ["search for the boundary's low forms, on the learned potential NEP89 (in LAMMPS) and the learned potential PET-MAD, 2 runs: 1,410 to 1,429 s each on 16 vCPUs (AMD EPYC).", "r²SCAN relaxation of the bulk, in our DFT code (2 atoms): 21 s on 16 vCPUs (AMD EPYC).", "r²SCAN relaxation of one form of the boundary, with single points of it and of the perfect crystal, in our DFT code, 3 runs (144 to 148 atoms): 548 to 622 s each on 32 vCPUs (AMD EPYC, Intel Xeon).", "r²SCAN single points of the bicrystal and the perfect crystal, in our DFT code, 3 runs (144 to 148 atoms): 138 to 150 s each on one H100.", "search for the weakest cut, on the learned potential PET-MAD (144 atoms): 194 s on 16 vCPUs (AMD EPYC).", "r²SCAN relaxation and single point of the cleaved cell, in our DFT code, 2 runs (144 atoms): 5,980 to 10,352 s each on 32 vCPUs (AMD EPYC).", "PBEsol relaxation of the bulk, in our DFT code (2 atoms): 17 s on 16 vCPUs (AMD EPYC).", "PBEsol single points of the bicrystal and the perfect crystal, in our DFT code (144 atoms): 60 s on one H100.", "PBEsol single point of the cleaved cell, in our DFT code (144 atoms): 1,656 s on 32 vCPUs (Intel Xeon).", "RPBE relaxation of the bulk, in our DFT code (2 atoms): 17 s on 16 vCPUs (AMD EPYC).", "RPBE single points of the bicrystal and the perfect crystal, in our DFT code (144 atoms): 66 s on one H100.", "RPBE single point of the cleaved cell, in our DFT code, in which at least one calculation stopped for want of memory (144 atoms): 1,580 s on 32 vCPUs (AMD EPYC).", "RPBE single point of the cleaved cell, in our DFT code (144 atoms): 95 s on one H100.", "search for the perfect crystal's weakest flat cut, on the learned potential PET-MAD (60 atoms): 27 s on 8 vCPUs (AMD EPYC).", "r²SCAN relaxation and single point of the cleaved cell, in our DFT code (60 atoms): 5,804 s on 16 vCPUs (Intel Xeon)."]}